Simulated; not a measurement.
{"formula": "CsAlBr4", "space_group": "Pnma", "property": "refractive index and optical absorption", "method": {"name": "r²SCAN+rVV10 by independent particles, moved to HSE06's gap, without excitons, local fields, phonons or spin–orbit coupling", "program": "dft", "known_error": "In our tests on 54 crystals with direct gaps over 1.2 eV, it missed the refractive index measured below the gap by 3% on average, while Abbe numbers were about a quarter too high, and absorption near the edge was often only half the measured."}, "notes": ["The onsets rest on HSE06's gap, which is too narrow in such halides, and leave out excitons, which lower a real edge and so take back part of that error. In our tests on five, that gap lay from 1.5 eV under the measured edge of absorption to 0.3 above it.", "The remaining notes are on the crystal's structure and ground state.", "The gap of a halide in r²SCAN+rVV10 is typically 25 to 35% too narrow, by our tests."], "caution": "Some of these results are doubtful; see the notes after them.", "structure": {"cell": {"a": 12.082, "b": 7.404, "c": 9.791}, "sites": [["Cs", "4c", 0.1811, 0.25, 0.1731], ["Al", "4c", 0.0727, 0.25, 0.6926], ["Br", "4c", 0.2277, 0.25, 0.5555], ["Br", "4c", 0.4101, 0.25, 0.9291], ["Br", "8d", 0.0818, 0.0002, 0.8335]], "relaxed_in": "r²SCAN+rVV10", "starting_structure": "a measured one from the Crystallography Open Database"}, "values": {"refractive_index_at_long_wavelengths": 1.71, "electronic_permittivity": 2.92, "refractive_index_at_589_nm": 1.74, "refractive_index_at_589_nm_by_polarisation": {"along a": 1.74, "along b": 1.73, "along c": 1.73}, "birefringence_at_long_wavelengths": 0.011, "birefringence_at_589_nm": 0.012, "abbe_number": 38, "onset_of_direct_absorption_at_1_per_μm_eV": 5.92, "onset_above_band_gap_eV": 0.29, "onset_of_direct_absorption_at_10_per_μm_eV": 6.49, "direct_absorption_at_589_nm_per_μm": 0, "efficiency_of_an_ideal_solar_cell_0.5_μm_thick_by_direct_absorption_percent": 0.0}, "ground_state": {"method": "r²SCAN+rVV10", "program": "dft", "energy_above_hull_meV_per_atom": 5, "magnetic_order": "none"}, "notes_on_the_results": {"notes": ["Every transition is moved up by 0.59 eV, which makes the least direct gap 5.63 eV, as in HSE06. That is also its band gap.", "The transition across r²SCAN+rVV10's least direct gap, at Γ, is forbidden or nearly so: its Kane energy 2|p|²/m is under 0.01 eV. The first transition at that point whose mean Kane energy is 1 eV or more lies 0.24 eV higher.", "Some polarisation reaches 1 per μm at 5.88 eV, and at 6.07 eV all of them do, a spread of 0.20 eV. By axis, it is first reached at 6.07 eV along a, 5.88 eV along b and 5.95 eV along c.", "Up to 13 eV, the mean ε₂, smoothed, has peaks of 4.4 at 7.7 eV and 5.8 at 9.0 eV.", "Spin–orbit coupling, which is left out, narrows the band gap by 0.07 eV, and may move the onsets by as much.", "The remaining notes are on the crystal's structure and ground state.", "The crystal lies 5 meV per atom above another structure of this formula, one built by analogy with a form of CsTlBr₄, in space group P2_12_12_1."]}, "run_times": {"this_property": ["HSE06 single point with band energies (24 atoms, 8 k-points, bands at 4 k-points): 29 s on 32 vCPUs (AMD EPYC).", "r²SCAN+rVV10 single point with independent-particle optics, 2 runs (24 atoms, 24 k-points): 23 s (1 k-point for the optics, 79 empty bands) and 4.0 min (148 empty bands) on 16 vCPUs (AMD EPYC).", "Together these used 86 vCPU-minutes."]}}